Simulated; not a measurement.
{"formula": "KPbCeBr6", "space_group": "P-31c", "property": "Bader charges", "method": {"name": "r²SCAN+U (U = 1 eV on Ce), with Bader's analysis of the density", "program": "our DFT code", "known_error": "In our tests on over 100 crystals, our DFT code's and VASP's mean charges of an element differed by 0.01 e in the median, and by about 0.3 e at most, in perchlorates, where our DFT code's match a calculation with all the electrons."}, "notes": ["A Bader charge is not an oxidation state: in a salt it's usually smaller, and in an alloy it also counts how the atoms share the space.", "Our own script averages the atoms' charges, and gives any maximum of the density on a bond between two like atoms of a non-metal or metalloid to those atoms.", "The values leave out spin–orbit coupling.", "The remaining notes are on the crystal's structure and ground state.", "In our tests on UO₂, CeO₂ and CeF₃, the gap in r²SCAN+U was about 1 to 3 eV too narrow (against the measured gaps in Chen and Kaltsoyannis, J. Phys. Chem. C 126, 11426, 2022; Lukens et al., Chemical Science, 2023; and Itoh et al., Journal of Luminescence, 2009).", "r²SCAN+U can choose the wrong magnetic order, or give one to a crystal that really has none."], "caution": "The crystal's structure or ground state is in some doubt; see the notes after the results.", "structure": {"cell": {"a": 7.718, "c": 13.888}, "sites": [["K", "2b", 0, 0, 0], ["Pb", "2c", "1/3", "2/3", 0.25], ["Ce", "2d", "2/3", "1/3", 0.25], ["Br", "12i", 0.0107, 0.3662, 0.6301]], "relaxed_in": "r²SCAN+U (U = 1 eV on Ce)", "starting_structure": "a calculated one from the Alexandria database"}, "values": {"mean_charges_e": {"K": 0.87, "Pb": 1.22, "Ce": 2.0, "Br": -0.68}, "mean_basin_volumes_Å3": {"K": 23.5, "Pb": 25.6, "Ce": 21.2, "Br": 45.3}}, "ground_state": {"method": "r²SCAN+U", "program": "our DFT code", "energy_above_hull_meV_per_atom": 20, "magnetic_order": "ferromagnetic", "kind_of_order_is_decided_in_this_method": false}, "notes_on_the_results": {"notes": ["The basins leave out 5% of the cell, where the density is under 0.001 electrons per bohr³.", "The remaining notes are on the crystal's structure and ground state.", "The magnetic order is undecided, since the lowest states are too close to rank with confidence. The spins lie 7.7 Å or more apart and hardly couple, so they would be paramagnetic at all but the lowest temperatures."]}, "run_times": {"this_property": ["Our DFT code, r²SCAN+U single point with Bader charges (18 atoms, 75 k-points, spin-polarised): 29 s on 16 vCPUs (Intel Xeon)."]}}